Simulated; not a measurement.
{"formula": "Nb4InC2Sb", "space_group": "P-6m2", "property": "plasma frequency and Fermi velocity", "method": {"name": "r²SCAN", "program": "The DFT code and BoltzTraP2 26.3.1", "known_error": "In our tests on 28 metals, its plasma frequencies missed the measured ones by 13% in the median and were mostly too high, most of all in the magnets Fe and FeSn, at 1.7 and 2.6 times the measured."}, "notes": ["BoltzTraP2 interpolated the bands from 132 irreducible k-points. The sums over the Fermi surface are at 300 K, without spin–orbit coupling. The plasma frequency is Drude's, unscreened. All electrons are taken to have one mean free path λ, which isn't calculated. Correlations that make electrons heavier are left out."], "structure": {"cell": {"a": 3.274, "c": 13.698}, "sites": [["Nb", "2g", 0, 0, 0.3403], ["Nb", "2h", "1/3", "2/3", 0.1733], ["In", "1a", 0, 0, 0], ["C", "2i", "2/3", "1/3", 0.2557], ["Sb", "1d", "1/3", "2/3", 0.5]], "relaxed_in": "r²SCAN", "starting_structure": "a calculated one from the Open Quantum Materials Database"}, "values": {"plasma_frequency_eV": 4.02, "rms_fermi_velocity_1e5_m_per_s": 5.23, "resistivity_times_mean_free_path_1e-16_ohm_m2": 17.1, "lowest_plasma_frequency_eV": 2.16, "highest_plasma_frequency_eV": 4.68, "resistivity_times_mean_free_path_along_best_axis_1e-16_ohm_m2": 13.4, "resistivity_times_mean_free_path_along_worst_axis_1e-16_ohm_m2": 38.2}, "ground_state": {"method": "r²SCAN", "program": "dft", "energy_above_hull_meV_per_atom": 48, "magnetic_order": "none"}, "notes_on_the_results": {"notes": ["The plasma frequency is 4.68 eV in the ab plane and 2.16 along c, with a root mean square of 4.02. On their own k-mesh, these sums have 0.36 states per eV and atom at the Fermi level.", "The resistivity times λ is 13.4 × 10⁻¹⁶ Ω m² in the ab plane and 38.2 along c, with a harmonic mean of 17.1."]}, "run_times": {"this_property": ["r²SCAN single point with band energies, 2 runs (8 atoms, 432 k-points): 13 s (bands at 72 k-points) and 22 s (bands at 132 k-points) on 4 vCPUs (AMD EPYC).", "r²SCAN single point with band energies (8 atoms, 432 k-points, bands at 320 k-points): 14 s on 16 vCPUs (AMD EPYC).", "BoltzTraP2, band interpolation and Boltzmann transport, 2 runs (8 atoms, 5 bands): 6 s (72 irreducible k-points) and 6 s (132 irreducible k-points) on 4 vCPUs (AMD EPYC).", "Together these used 6.9 vCPU-minutes."]}}